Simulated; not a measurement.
{"formula": "Ca2CuWO6", "space_group": "P2_1/c", "property": "magnetic ordering temperature, exchange couplings and magnons", "method": {"name": "r²SCAN+U (U = 3 eV on Cu and 3 eV on W) fit to collinear orders' energies, with a classical Monte Carlo", "program": "The DFT code and UppASD 6.0.2", "known_error": "Our tests had too few crystals with such spins to give its error."}, "notes": ["The couplings are from the energies of collinear orders, with the relaxed crystal held. 18 runs were made, in cells of up to 40 atoms. The k-meshes have 18 to 36 points.", "The magnons are from linear spin-wave theory without anisotropy.", "Without a U, this fit gave KCuF₃ five times its measured temperature, so with spins on Cu its temperatures may be far too high.", "The Curie–Weiss temperature is much rougher than an ordering temperature, and can have the wrong sign where couplings compete.", "A coupling's neighbours are the number of such pairs that an atom of its first site has, on average.", "With the same couplings, quantum spins S would have mean-field and Curie–Weiss temperatures (S + 1)/S times as large as these classical ones.", "With a U the couplings and magnons may still be too strong. Classical spins order too low, which can hide that in the temperature.", "The values leave out spin–orbit coupling.", "The remaining notes are on the crystal's structure and ground state.", "In our tests on ten oxides and oxychlorides of divalent Cu, the gap in r²SCAN with a U missed measured ones by 0.4 eV on average, and was from 1.0 too narrow to 0.4 too wide.", "r²SCAN+U can choose the wrong magnetic order, or give one to a crystal that really has none."], "values": {"neel_temperature_K": 13, "mean_field_temperature_K": 23, "curie_weiss_temperature_K": -25, "model_keeps_the_order": true, "magnon_bandwidth_meV": 12, "fastest_magnon_speed_km_per_s": 12, "slowest_magnon_speed_km_per_s": 3.5, "mean_spins_with_what_they_induce_μB": {"Cu": 1.0}, "chief_couplings": [{"pair": "Cu–Cu", "distance_Å": 5.43, "neighbours": 4, "spins": "opposed", "J_meV": -0.13}, {"pair": "Cu–Cu", "distance_Å": 5.43, "neighbours": 4, "spins": "parallel", "J_meV": -0.02}, {"pair": "Cu–Cu", "distance_Å": 5.47, "neighbours": 2, "spins": "opposed", "J_meV": -0.16}, {"pair": "Cu–Cu", "distance_Å": 5.7, "neighbours": 2, "spins": "parallel", "J_meV": -0.09}, {"pair": "Cu–Cu", "distance_Å": 7.44, "neighbours": 2, "spins": "opposed", "J_meV": -2.32}, {"pair": "Cu–Cu", "distance_Å": 7.9, "neighbours": 2, "spins": "opposed", "J_meV": -0.37}]}, "structure": {"cell": {"a": 5.474, "b": 5.702, "c": 9.236, "beta": 126.3}, "sites": [["Ca", "4e", 0.2395, 0.0595, 0.7487], ["Cu", "2a", 0, 0, 0], ["W", "2d", 0.5, 0, 0.5], ["O", "4e", 0.1671, 0.1805, 0.4548], ["O", "4e", 0.2727, 0.718, 0.4499], ["O", "4e", 0.3409, 0.0312, 0.2499]], "relaxed_in": "r²SCAN+U (U = 3 eV on Cu and 3 eV on W)", "starting_structure": "a calculated one from the Alexandria database"}, "ground_state": {"method": "r²SCAN+U", "program": "dft", "energy_above_hull_meV_per_atom": 40, "magnetic_order": "antiferromagnetic"}, "notes_on_the_results": {"notes": ["They are fitted to E = −Σ J e·e over pairs of unit vectors, so a positive J favours parallel spins. There are 7 couplings, out to 9.2 Å, which take in those of longer bonds. Of the couplings, 1 is too small to tell from none, and taken as none. The fit has no separate term for 2 bonds within that reach, the shortest at 7.90 Å, so their couplings are either missing or taken in by others. The fit misses the energies by 0.01 meV per spin, where those energies span 6.2 meV per spin.", "All of one atom's couplings add up to: Cu +5.95 meV. In such a sum each counts as positive where it favours this order. In the model, parallel spins lie 6.2 meV per spin above this order, with the structure held.", "In the model this order is stable against every small turn, so no spiral, canting or other order lies lower."]}, "run_times": {"this_property": ["r²SCAN+U single point, 17 runs (spin-polarised): from 11 s (20 atoms, 36 k-points) to 38 s (40 atoms, 3×3×3 k-mesh) on 16 vCPUs (AMD EPYC), summing to 6.0 min.", "r²SCAN+U single point (20 atoms, 36 k-points, spin-polarised): 20 s on 4 vCPUs (AMD EPYC).", "UppASD, classical Heisenberg Monte Carlo temperature scan with the model's ground state and spin waves (4 spins and 32 couplings per cell, supercells of some thousands of spins): 19 s on 16 vCPUs (AMD EPYC).", "Together these used 1.7 vCPU-hours."]}}